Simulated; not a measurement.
{"formula": "Ag2MgFeF7", "space_group": "Imma", "property": "surface energy and band edges", "of": {"face": "(0 1 3)", "terminations": ["2 F, with F at 0.09 Å beneath it as cut", "2 F, with 2 F at 0.18 Å and AgMg2Fe at 0.84 Å beneath it as cut"]}, "method": {"name": "r²SCAN+U (U = 2.5 eV on Fe) on a slab, with HSE06 for the band edges that are marked so", "program": "dft", "known_error": "Magnets with a gap are untested, and on ten faces of other crystals ionisation energies were on average 0.8 eV too low in r²SCAN and 0.4 eV off in HSE06, and up to 1.7 and 1.1 too low. No slab in those tests had a U."}, "notes": ["The slab was started in the crystal's magnetic order, and no other was tried at the face.", "The band edges are the crystal's own, and leave out the face's states in the gap, which either side may hold.", "The moments are sizes, for each element's outermost atoms, however deep those lie. Each is within a sphere whose radius is about 0.4 of its atom's shortest bond, so a change in that bond at the face changes the value by that alone.", "The cut parts a slightly buckled plane of atoms, and a face that ends in the whole plane can have very different values.", "The cut breaks 5.2 Ag–F (2.35 to 2.44 Å), 5.2 Mg–F (1.98 Å) and 1.7 Fe–F (1.96 Å) bonds per nm², besides 7.7 Ag–F (2.86 to 2.88 Å) contacts, for the two new faces together.", "The slab's two sides differ, so its energy and stress are their means, and any pair of numbers is in the order of the terminations.", "With a U, the d or f electrons at a face may have several states, and no other was sought.", "The slab is bare and stoichiometric. A learned potential (PET-OMat) chose its cut and starting positions, from which r²SCAN+U relaxed it, with its middle held. A reconstruction may have been missed.", "The remaining notes are on the crystal's structure and ground state.", "In our tests on five chlorides and bromides, the gap in r²SCAN with a U was up to 1.5 eV too narrow. We have tested no fluoride, whose gap may be several eV too narrow.", "r²SCAN+U can choose the wrong magnetic order, or give one to a crystal that really has none."], "structure": {"cell": {"a": 7.309, "b": 10.3, "c": 7.69}, "sites": [["Ag", "4a", 0, 0, 0], ["Ag", "4c", 0.25, 0.25, 0.25], ["Mg", "4d", 0.25, 0.25, 0.75], ["Fe", "4b", 0, 0, 0.5], ["F", "4e", 0, 0.25, 0.8387], ["F", "8h", 0, 0.0943, 0.2784], ["F", "16j", 0.1928, 0.1155, 0.5734]], "relaxed_in": "r²SCAN+U (U = 2.5 eV on Fe)", "starting_structure": "a guess, made by putting other elements into another crystal's structure, and relaxing or resizing it with learned potentials", "slab": {"atoms": 176, "thickness_A": 19.9, "surface_cell": {"a": 7.31, "b": 16.34, "gamma": 77.1}}}, "values": {"mean_surface_energy_J_per_m2": 0.57, "ionisation_energy_eV": [6.5, 6.68], "electron_affinity_eV": [4.46, 4.64], "ionisation_energy_hse06_eV": [7.54, 7.77], "electron_affinity_hse06_eV": [4.03, 4.26], "filled_surface_states_above_valence_top_eV": 0.56, "empty_surface_states_below_conduction_bottom_eV": 0.24, "mean_tensile_surface_stress_averaged_over_directions_N_per_m": 0.6, "outer_atoms_move_out_from_slab_middle_A": [{"F": 0.03}, {"F": -0.13}], "moment_within_spheres_of_topmost_atoms_μB": [{"Fe": 3.96}, {"Fe": 3.96}], "their_moment_within_spheres_in_the_crystal_μB": [{"Fe": 4.08}, {"Fe": 4.08}]}, "ground_state": {"method": "r²SCAN+U", "program": "dft", "energy_above_hull_meV_per_atom": 2, "magnetic_order": "antiferromagnetic"}, "run_times": {"this_property": ["The learned potential PET-OMat, first guess at the structure, which DFT may not use (22 atoms): 8 s on 4 vCPUs (AMD EPYC).", "The learned potential PET-OMat, screening and relaxations of candidate slabs, 5 runs: from 3.0 min (at most 194 atoms, 2 faces) to 10 min (at most 96 atoms, 11 faces) on 16 vCPUs, summing to 25 min.", "r²SCAN+U single point, 29 runs (spin-polarised): from 10 s (22 atoms, 45 k-points) to 14 min (66 atoms, 64 k-points, cell with vacuum) on 16 vCPUs, summing to 1.9 h.", "r²SCAN+U single point, 2 runs (spin-polarised, cell with vacuum): 38 min (176 atoms, 32 k-points) and 42 min (132 atoms, 40 k-points) on 32 vCPUs (Intel Xeon).", "r²SCAN+U single point (22 atoms, 36 k-points, spin-polarised): 21 s on 4 vCPUs (AMD EPYC).", "r²SCAN+U relaxation in a fixed cell, 4 runs (spin-polarised, cell with vacuum): from 2.1 min (110 atoms, 3 k-points, 5 steps) to 5.9 min (132 atoms, 6 k-points, 7 steps) on 16 vCPUs (AMD EPYC), summing to 17 min.", "r²SCAN+U single point with band energies, 2 runs (spin-polarised, cell with vacuum): 7.9 min (132 atoms, 6 k-points, bands at 17 k-points) and 16 min (176 atoms, 9 k-points, bands at 15 k-points) on 16 vCPUs (AMD EPYC).", "r²SCAN+U single point with band energies (22 atoms, 3×3×3 k-mesh, bands at 1 k-point, spin-polarised): 13 s on 4 vCPUs (AMD EPYC).", "HSE06 single point with band energies (22 atoms, 3×3×3 k-mesh, bands at 5 k-points, spin-polarised): 51 s on 16 vCPUs (AMD EPYC).", "HSE06 single point, 2 runs (2 k-points, spin-polarised, cell with vacuum): 3.4 min (88 atoms) and 4.5 min (110 atoms) on 16 vCPUs (AMD EPYC).", "Together these used 93 vCPU-hours.", "These runs were for 8 cuts of its faces together."]}}